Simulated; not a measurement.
{"series": "Core levels after a step on several surfaces: first AlMe₃ monomer binds at X–H and loses Me as CH₄; and in this step NH₃ replaces the grafted group's Me with NH₂, releasing CH₄", "what_changes": "the surface", "about": "These values are gathered from the members' own records, and the series may have further members that aren't given here. A pair of members is compared in the methods that have both. The methods disagree on it if two put it in opposite orders, each by more than any stated margin, and it's otherwise too close to tell if one is within that margin. Signs are counted likewise. A percentage is null where the mean size is within the margin. Agreement between methods doesn't show that they're right.", "quantities": [{"quantity": "Al 2p3/2 binding energy from the clean face's vacuum level, in eV", "methods_and_checks": ["Plane-wave PAW DFT in VASP 6.6.1, as the difference of total energies with and without a core hole, corrected on a surface for the hole's periodic images. Each functional takes the same structure, which r²SCAN+rVV10 in our DFT code relaxed, mostly from a learned potential's proposal. Each element's binding energies are tied to one measured line, so the functionals' agreement on their size shows little, and it's their changes between members that test them. The runs have a frozen core, and on our test molecules r²SCAN's 2p shifts of Al, Si, P and S were on average 6 to 7% larger than all-electron PySCF's, by up to 0.6 eV, and some metals' were off by as large a share or more. A small shift whose initial- and final-state parts nearly cancel can be off by a larger one. A member with unlike atoms of an element gives the sort that its note names. Unless the quantity names an element, that atom can be of another element from one member to the next, as the one that binds comes first. Outside metals each face has its own zero, its vacuum level, so a change of binding energy between faces includes that of their potentials, and spectra wouldn't show it as it stands. Members can differ in their site and coverage, and their own records have the known errors."], "members": [{"member": "AlN(10-10), with one NH₂ on each top Al and one H on each top N", "note": "2p3/2 of Al in CH5AlN, bonded to N and C, and to 2 N of the surface; its sort is unchecked against measurements", "r²SCAN": 77.34, "HSE06": 77.27, "PBEsol": 77.16}, {"member": "α-cristobalite SiO₂(101) with 4.9 single silanols per nm²", "note": "2p3/2 of Al in CH5AlN, bonded to N and C, and to 2 O of the surface; its sort is unchecked against measurements", "r²SCAN": 79.49, "HSE06": 79.46, "PBEsol": 79.35}, {"member": "β-Si₃N₄(0001) with 6.0 NH₂ and 6.0 NH per nm²", "note": "2p3/2 of Al in CH5AlN, bonded to N and C, and to 3 N of the surface; its sort is unchecked against measurements", "r²SCAN": 77.05, "HSE06": 76.98, "PBEsol": 76.9}], "agreement": {"margin": 0.1, "all methods": {"on_each_member's_sign": {"agree": 3, "disagree": 0}, "on_each_pair's_order": {"agree": 3, "disagree": 0}}, "HSE06 against r²SCAN": {"on_each_member's_sign": {"agree": 3, "disagree": 0}, "on_each_pair's_order": {"agree": 3, "disagree": 0}, "mean_difference": -0.0567, "mean_absolute_difference_as_percent_of_the_mean_size": 0.1, "mean_absolute_difference_in_changes_between_members_as_percent_of_their_mean_size": 1.6}, "PBEsol against r²SCAN": {"on_each_member's_sign": {"agree": 3, "disagree": 0}, "on_each_pair's_order": {"agree": 3, "disagree": 0}, "mean_difference": -0.157, "mean_absolute_difference_as_percent_of_the_mean_size": 0.2, "mean_absolute_difference_in_changes_between_members_as_percent_of_their_mean_size": 1.6}}}, {"quantity": "N 1s binding energy from the clean face's vacuum level, in eV", "methods_and_checks": ["Plane-wave PAW DFT in VASP 6.6.1, as the difference of total energies with and without a core hole, corrected on a surface for the hole's periodic images. Each functional takes the same structure, which r²SCAN+rVV10 in our DFT code relaxed, mostly from a learned potential's proposal. Each element's binding energies are tied to one measured line, so the functionals' agreement on their size shows little, and it's their changes between members that test them. The runs have a frozen core, and on our test molecules r²SCAN's 2p shifts of Al, Si, P and S were on average 6 to 7% larger than all-electron PySCF's, by up to 0.6 eV, and some metals' were off by as large a share or more. A small shift whose initial- and final-state parts nearly cancel can be off by a larger one. A member with unlike atoms of an element gives the sort that its note names. Unless the quantity names an element, that atom can be of another element from one member to the next, as the one that binds comes first. Outside metals each face has its own zero, its vacuum level, so a change of binding energy between faces includes that of their potentials, and spectra wouldn't show it as it stands. Members can differ in their site and coverage, and their own records have the known errors."], "members": [{"member": "AlN(10-10), with one NH₂ on each top Al and one H on each top N", "note": "1s of N in CH5AlN, bonded to 2 H and Al; its sort is unchecked against measurements", "r²SCAN": 401.72, "HSE06": 401.72, "PBEsol": 401.74}, {"member": "α-cristobalite SiO₂(101) with 4.9 single silanols per nm²", "note": "1s of N in CH5AlN, bonded to 2 H and Al; its sort is unchecked against measurements", "r²SCAN": 403.96, "HSE06": 403.97, "PBEsol": 404.01}, {"member": "β-Si₃N₄(0001) with 6.0 NH₂ and 6.0 NH per nm²", "note": "1s of N in CH5AlN, bonded to 2 H and Al; its sort is unchecked against measurements", "r²SCAN": 401.73, "HSE06": 401.72, "PBEsol": 401.81}], "agreement": {"margin": 0.1, "all methods": {"on_each_member's_sign": {"agree": 3, "disagree": 0}, "on_each_pair's_order": {"agree": 2, "disagree": 0, "too_close_to_tell": 1}}, "HSE06 against r²SCAN": {"on_each_member's_sign": {"agree": 3, "disagree": 0}, "on_each_pair's_order": {"agree": 2, "disagree": 0, "too_close_to_tell": 1}, "mean_difference": 0.0, "mean_absolute_difference_as_percent_of_the_mean_size": 0.0, "mean_absolute_difference_in_changes_between_members_as_percent_of_their_mean_size": 0.9}, "PBEsol against r²SCAN": {"on_each_member's_sign": {"agree": 3, "disagree": 0}, "on_each_pair's_order": {"agree": 2, "disagree": 0, "too_close_to_tell": 1}, "mean_difference": 0.05, "mean_absolute_difference_as_percent_of_the_mean_size": 0.0, "mean_absolute_difference_in_changes_between_members_as_percent_of_their_mean_size": 2.7}}}, {"quantity": "C 1s binding energy from the clean face's vacuum level, in eV", "methods_and_checks": ["Plane-wave PAW DFT in VASP 6.6.1, as the difference of total energies with and without a core hole, corrected on a surface for the hole's periodic images. Each functional takes the same structure, which r²SCAN+rVV10 in our DFT code relaxed, mostly from a learned potential's proposal. Each element's binding energies are tied to one measured line, so the functionals' agreement on their size shows little, and it's their changes between members that test them. The runs have a frozen core, and on our test molecules r²SCAN's 2p shifts of Al, Si, P and S were on average 6 to 7% larger than all-electron PySCF's, by up to 0.6 eV, and some metals' were off by as large a share or more. A small shift whose initial- and final-state parts nearly cancel can be off by a larger one. A member with unlike atoms of an element gives the sort that its note names. Unless the quantity names an element, that atom can be of another element from one member to the next, as the one that binds comes first. Outside metals each face has its own zero, its vacuum level, so a change of binding energy between faces includes that of their potentials, and spectra wouldn't show it as it stands. Members can differ in their site and coverage, and their own records have the known errors."], "members": [{"member": "AlN(10-10), with one NH₂ on each top Al and one H on each top N", "note": "1s of C in CH5AlN, bonded to 3 H and Al; its sort is unchecked against measurements", "r²SCAN": 287.85, "HSE06": 287.88, "PBEsol": 287.88}, {"member": "α-cristobalite SiO₂(101) with 4.9 single silanols per nm²", "note": "1s of C in CH5AlN, bonded to 3 H and Al; its sort is unchecked against measurements", "r²SCAN": 289.04, "HSE06": 289.09, "PBEsol": 289.13}, {"member": "β-Si₃N₄(0001) with 6.0 NH₂ and 6.0 NH per nm²", "note": "1s of C in CH5AlN, bonded to 3 H and Al; its sort is unchecked against measurements", "r²SCAN": 287.39, "HSE06": 287.41, "PBEsol": 287.48}], "agreement": {"margin": 0.1, "all methods": {"on_each_member's_sign": {"agree": 3, "disagree": 0}, "on_each_pair's_order": {"agree": 3, "disagree": 0}}, "HSE06 against r²SCAN": {"on_each_member's_sign": {"agree": 3, "disagree": 0}, "on_each_pair's_order": {"agree": 3, "disagree": 0}, "mean_difference": 0.0333, "mean_absolute_difference_as_percent_of_the_mean_size": 0.0, "mean_absolute_difference_in_changes_between_members_as_percent_of_their_mean_size": 1.8}, "PBEsol against r²SCAN": {"on_each_member's_sign": {"agree": 3, "disagree": 0}, "on_each_pair's_order": {"agree": 3, "disagree": 0}, "mean_difference": 0.07, "mean_absolute_difference_as_percent_of_the_mean_size": 0.0, "mean_absolute_difference_in_changes_between_members_as_percent_of_their_mean_size": 3.6}}}, {"quantity": "shift from the substrate's own line, of a surface atom that the species has changed, in eV", "methods_and_checks": ["Plane-wave PAW DFT in VASP 6.6.1, as the difference of total energies with and without a core hole, corrected on a surface for the hole's periodic images. Each functional takes the same structure, which r²SCAN+rVV10 in our DFT code relaxed, mostly from a learned potential's proposal. Each element's binding energies are tied to one measured line, so the functionals' agreement on their size shows little, and it's their changes between members that test them. The runs have a frozen core, and on our test molecules r²SCAN's 2p shifts of Al, Si, P and S were on average 6 to 7% larger than all-electron PySCF's, by up to 0.6 eV, and some metals' were off by as large a share or more. A small shift whose initial- and final-state parts nearly cancel can be off by a larger one. A member with unlike atoms of an element gives the sort that its note names. Unless the quantity names an element, that atom can be of another element from one member to the next, as the one that binds comes first. Outside metals each face has its own zero, its vacuum level, so a change of binding energy between faces includes that of their potentials, and spectra wouldn't show it as it stands. Members can differ in their site and coverage, and their own records have the known errors."], "members": [{"member": "AlN(10-10), with one NH₂ on each top Al and one H on each top N", "note": "1s of surface N bonded to 3 Al, and to Al of the species; its sort is unchecked against measurements", "r²SCAN": 0.08, "HSE06": 0.07, "PBEsol": 0.08}, {"member": "α-cristobalite SiO₂(101) with 4.9 single silanols per nm²", "note": "1s of surface O bonded to Si, and to Al of the species; its sort is unchecked against measurements", "r²SCAN": -1.26, "HSE06": -1.29, "PBEsol": -1.21}, {"member": "β-Si₃N₄(0001) with 6.0 NH₂ and 6.0 NH per nm²", "note": "1s of surface N bonded to 2 Si, and to Al of the species; its sort is unchecked against measurements", "r²SCAN": -0.49, "HSE06": -0.48, "PBEsol": -0.45}], "agreement": {"margin": 0.1, "all methods": {"on_each_member's_sign": {"agree": 2, "disagree": 0, "too_close_to_tell": 1}, "on_each_pair's_order": {"agree": 3, "disagree": 0}}, "HSE06 against r²SCAN": {"on_each_member's_sign": {"agree": 2, "disagree": 0, "too_close_to_tell": 1}, "on_each_pair's_order": {"agree": 3, "disagree": 0}, "mean_difference": -0.01, "mean_absolute_difference_as_percent_of_the_mean_size": 2.7, "mean_absolute_difference_in_changes_between_members_as_percent_of_their_mean_size": 3.0}, "PBEsol against r²SCAN": {"on_each_member's_sign": {"agree": 2, "disagree": 0, "too_close_to_tell": 1}, "on_each_pair's_order": {"agree": 3, "disagree": 0}, "mean_difference": 0.03, "mean_absolute_difference_as_percent_of_the_mean_size": 4.9, "mean_absolute_difference_in_changes_between_members_as_percent_of_their_mean_size": 3.7}}}]}